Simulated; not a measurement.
{"formula": "La3Pd4Zn4", "space_group": "Immm", "property": "orbital make-up of the electronic states", "method": {"name": "r²SCAN, with Löwdin's projections of the states", "program": "our DFT code", "known_error": "In our tests on 61 crystals, our DFT code and VASP agreed within 0.05 eV on a centre and 1 point on a share nine times in ten, but another choice of orbitals often changes a share by 10 to 60% of itself, and typically moves a centre by 0.1 eV, or by 0.3 for an early metal's d and 0.7 for a metal's p."}, "notes": ["Our DFT code projects the states on free atoms' orbitals, made orthogonal by Löwdin's method, and our own script averages over energy, so counts and shares are approximate.", "A shell's centre is the mean energy of the middle 80% of its filled states, over all its element's atoms, and its marks are the means around their 10% and 90% points. Its count includes its share of the bonds, so a formally empty shell has one too.", "In our tests against measurement (in arXiv:1505.05245 and arXiv:2007.11150), r²SCAN put the d states of Zn and Cd 1.6 to 3.2 eV too high.", "Energies are from the Fermi level, and states are counted down to −12 eV, or −17 for La 5d and Zn 3d. A shell may have gaps between its marks, so its centre is a mean and needn't be a level. Weight in a distant band can pull a mark far out, and the centre too.", "Densities of states are of both spins, and are converged to about 5%, except beside narrow peaks and in dips. Those at the Fermi level are averaged over about 0.1 eV, so beside a steep edge they take in its tail.", "The d shell of La is wide enough to take in part of the neighbours' states, so its weight in the filled states and at the Fermi level can be too high.", "The f shell of La is empty in the free atom, so its count is mixed in from other states, and its weight in the filled states and at the Fermi level depends much on the projection."], "caution": "Some of these results are doubtful; see the notes after them.", "values": {"filled_shells": {"La 5d": {"electrons_per_atom": 2.3, "centre_eV": -2.47, "lower_mark_eV": -5.3, "upper_mark_eV": -0.3}, "La 4f": {"electrons_per_atom": 0.2, "centre_eV": -1.96, "lower_mark_eV": -4.3, "upper_mark_eV": -0.2}, "Pd 4d": {"electrons_per_atom": 9.4, "centre_eV": -3.31, "lower_mark_eV": -4.3, "upper_mark_eV": -2.5}, "Zn 3d": {"electrons_per_atom": 10.0, "centre_eV": -7.33, "lower_mark_eV": -7.5, "upper_mark_eV": -7.1}}, "states_at_the_fermi_level_per_eV_per_atom": 0.49, "mean_states_per_eV_per_atom_in_ranges_from_the_fermi_level": {"−1.5 to 0 eV": 0.39, "−0.3 to 0 eV": 0.48, "0 to 0.3 eV": 0.54, "0 to 1.5 eV": 0.68}, "shares_at_the_fermi_level_percent": {"La 5d": 46, "Pd 4d": 8, "La 4f": 6, "the rest": 40}, "states_at_the_fermi_level_per_eV_per_atom_of_its_element": {"La 5d": 0.82, "La 4f": 0.11, "Pd 4d": 0.11, "Zn 3d": 0.007}}, "structure": {"cell": {"a": 4.197, "b": 7.426, "c": 14.445}, "sites": [["La", "2a", 0, 0, 0], ["La", "4j", 0.5, 0, 0.3697], ["Pd", "4h", 0, 0.1981, 0.5], ["Pd", "4i", 0, 0, 0.2163], ["Zn", "8l", 0, 0.3103, 0.3272]], "relaxed_in": "r²SCAN", "starting_structure": "a calculated one from the Materials Project"}, "ground_state": {"method": "r²SCAN", "program": "our DFT code", "energy_above_hull_meV_per_atom": 0, "magnetic_order": "none"}, "notes_on_the_results": {"notes": ["Within 1.5 eV of the Fermi level the density of states, per eV and atom and averaged over about 0.1 eV, is highest (0.83) at +1.45 eV. Within 1.5 eV of the Fermi level it is lowest (0.28) at −1.25 eV.", "The rest of the states lies in shells that aren't named, such as most elements' outer s, or in no orbital, as between the atoms. At the Fermi level it is so large that the named shells are a poor description. Most metals' empty p shells aren't projected on, so their neighbours' counts and shares take in part of that weight."]}, "run_times": {"this_property": ["Our DFT code, r²SCAN single point with density of states (11 atoms, 9×9×9 k-mesh, 16×16×16 k-mesh for the density of states): 49 s on 16 vCPUs (AMD EPYC)."]}}